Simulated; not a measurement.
{"formula": "Bi(SeO3)Cl", "space_group": "Pnma", "property": "band gap", "method": {"name": "HSE06, without phonons or spin–orbit coupling, but for the values that name the coupling", "program": "dft", "known_error": "In our tests on 56 compounds of Tl, Pb or Bi, HSE06 without spin–orbit coupling missed the measured gap by 0.5 eV on average, and was usually too wide."}, "notes": ["HSE06's band edges were sought on its k-mesh, at points where the ground state's bands lie at or near their edges, and where its own levels pointed to a narrower gap. So a place that symmetry doesn't fix is usually taken from those bands, and is only rough.", "The change that spin–orbit coupling makes to the gap is from HSE06 made self-consistent with it.", "In our tests on 16 gaps under 4 eV, HSE06 with the coupling was 0.2 eV narrower than measured on average, and it can be 1 eV narrower in an ionic crystal.", "Coordinates of k are in the reciprocal axes of the conventional cell."], "structure": {"cell": {"a": 11.904, "b": 5.336, "c": 7.006}, "sites": [["Bi", "4c", 0.0497, 0.25, 0.2049], ["Se", "4c", 0.2886, 0.25, 0.5131], ["Cl", "4c", 0.4395, 0.25, 0.8913], ["O", "4c", 0.2302, 0.25, 0.2923], ["O", "8d", 0.1166, 0.5112, 0.976]], "relaxed_in": "r²SCAN", "starting_structure": "a measured one from the Crystallography Open Database"}, "values": {"band_gap_eV": 4.95, "gap_type": "indirect", "valence_top_at": "near k = (0, 0.5, 0.13)", "conduction_bottom_at": "zone-boundary point k = (0.5, 0, 0.5)", "least_direct_gap_eV": 5.11, "least_direct_gap_at": "near k = (0, 0.33, 0)", "band_gap_with_spin_orbit_eV": 4.06, "least_direct_gap_with_spin_orbit_eV": 4.12}, "ground_state": {"method": "r²SCAN", "program": "dft", "energy_above_hull_meV_per_atom": 0, "band_gap_eV": 4.24, "band_gap_with_spin_orbit_eV": 3.36, "magnetic_order": "none"}, "notes_on_the_results": {"notes": ["The remaining notes are on the crystal's structure and ground state.", "The crystal's relaxation began in space group Pna2_1 with 24 atoms in the primitive cell, and ended within 0.03 Å of the higher symmetry of space group Pnma."]}, "run_times": {"this_property": ["HSE06 single point with band energies, 2 runs (24 atoms): 39 s (12 k-points, bands at 4 k-points) and 48 s (18 k-points, bands at 11 k-points) on 16 vCPUs (AMD EPYC).", "HSE06+SOC single point with band energies (24 atoms, 12 k-points, bands at 4 k-points): 3.1 min on 32 vCPUs (AMD EPYC).", "Together these used 2.0 vCPU-hours."]}}